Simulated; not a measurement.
{"formula": "AgAlO2", "space_group": "Pna2_1", "property": "quasiparticle band gap", "method": {"name": "G₀W₀ from r²SCAN with the DFT code's correction for the incomplete basis, without phonons or spin–orbit coupling, but for the values that name the coupling", "program": "The DFT code, with the basis correction from", "known_error": "In our tests on 29 compounds of Ag, G₀W₀ from r²SCAN with the basis correction and the self-energy's diagonal alone missed 16 measured band gaps by 0.2 eV on average (by 7% in the median) and by 0.4 at worst, and was too wide in 4 and too narrow in 12. It lay from 0.27 eV below to 0.70 eV above the 13 measured optical gaps, which excitons can lower, and differed from them by 9% in the median. Spin–orbit coupling was included in those tests."}, "notes": ["For the gap with spin–orbit coupling, each band edge is moved as the coupling moves it in r²SCAN.", "Excitons absorb light below this gap: by some tens of meV in a covalent semiconductor, by up to several tenths of an eV in an oxide, and by 1 to 4 eV where molecular ions or separate groups, such as NO₂⁻ or VO₄³⁻, hold them.", "Coordinates of k are in the reciprocal axes of the conventional cell.", "The remaining notes are on the crystal's structure and ground state.", "A real form can lie above another if it is made at high pressure or temperature. DFT can also misrank two forms, as r²SCAN puts rutile above anatase, and hcp Co above bcc."], "values": {"band_gap_eV": 3.16, "gap_type": "indirect", "valence_top_at": "zone-boundary point k = (0, 0.5, 0.5)", "conduction_bottom_at": "Γ", "least_direct_gap_eV": 3.47, "least_direct_gap_at": "Γ", "numerical_error_eV": 0.27, "quasiparticle_weight_at_valence_top": 0.76, "quasiparticle_weight_at_conduction_bottom": 0.82, "gap_between_the_same_states_in_r²SCAN_eV": 1.28, "gap_between_the_same_states_with_bare_exchange_eV": 10.3, "band_gap_with_spin_orbit_eV": 3.11, "least_direct_gap_with_spin_orbit_eV": 3.39}, "measured": ["Measured: band gap 2.95 eV (powder).", "Measured: band gap 2.83 eV."], "structure": {"cell": {"a": 5.395, "b": 6.97, "c": 5.417}, "sites": [["Ag", "4a", 0.053, 0.135, 0], ["Al", "4a", 0.0643, 0.6245, -0.0002], ["O", "4a", 0.0313, 0.5682, 0.3145], ["O", "4a", 0.1217, 0.1735, 0.4355]], "relaxed_in": "r²SCAN", "starting_structure": "a measured one from the Crystallography Open Database"}, "ground_state": {"method": "r²SCAN", "program": "dft", "energy_above_hull_meV_per_atom": 83, "band_gap_eV": 1.28, "magnetic_order": "none"}, "notes_on_the_results": {"notes": ["On 64 k-points, with the screening and the empty bands cut off at 100 eV, G₀W₀'s gap is an unconverged 2.48 eV between the final edge states. Extrapolating the mesh, from 32 and 64 points, changes that by 0.00 eV. The DFT code's own correction for the incomplete basis, taken from two further runs on that finer mesh, one without it and one with it and with the program's own choice of bands and screening cutoff, changes it by +0.68 eV. The numerical error is about ±0.27 eV, mostly from the basis. The basis's share of that error isn't measured for this crystal, but is taken as 40% of the correction, and at least 0.25 eV.", "G₀W₀ more than doubles r²SCAN's gap, so it depends more than usual on that start. In our tests on 14 such crystals (with an extrapolated basis), a start from HSE06 gave 0.1 to 1.3 eV more, with a median of 0.45.", "The compact d levels of Ag converge very slowly with the basis in GW, so where they form a band edge, the gap rests on the DFT code's correction for that basis, and may be off by a few tenths of an eV.", "As is usual, this G₀W₀ takes only the self-energy's diagonal, and linearises the quasiparticle equation. The weights Z are from the runs without the basis correction.", "The DFT code gives the quasiparticle levels and their correction for the basis, and our own scripts extrapolate them in k-points and interpolate them onto a denser mesh of k-points.", "The remaining notes are on the crystal's structure and ground state.", "The crystal lies 83 meV per atom above another structure of this formula, a measured one (COD 1509232) in space group P6_3/mmc."]}, "run_times": {"this_property": ["G₀W₀@r²SCAN quasiparticle energies with their ground state (16 atoms, 32 k-points, 531 bands, 100 eV screening cutoff): 93 s on 4 vCPUs (AMD EPYC).", "G₀W₀@r²SCAN quasiparticle energies with their ground state (16 atoms, 64 k-points, 531 bands, 100 eV screening cutoff): 79 s on 16 vCPUs (AMD EPYC).", "r²SCAN single point with band energies (16 atoms, 54 k-points, bands at 16 k-points): 11 s on 4 vCPUs (AMD EPYC).", "G₀W₀@r²SCAN quasiparticle energies without the basis correction, with their ground state (16 atoms, 64 k-points, 531 bands, 100 eV screening cutoff): 11 min on 4 vCPUs (Intel Xeon).", "G₀W₀@r²SCAN quasiparticle energies with the basis correction, with their ground state (16 atoms, 64 k-points, 343 bands, 100 eV screening cutoff): 11 min on 4 vCPUs (Intel Xeon).", "r²SCAN+SOC single point with band energies (16 atoms, 54 k-points, with a search for the band edges over many further k-points): 18 s on 16 vCPUs (AMD EPYC).", "Together these used 2.0 vCPU-hours."]}}